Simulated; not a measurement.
{"formula": "Ni5Ir", "space_group": "P-62m", "property": "phonon spectrum", "method": {"name": "harmonic phonons by finite displacements in r²SCAN", "program": "The DFT code for the forces and phonopy 4.13 for the interpolation, with our own scripts for the force constants and sums", "known_error": "In our tests on crystals that r²SCAN makes magnetic metals, the highest optical frequency at Γ, without any longitudinal shift, was typically 4% from the measured one and at worst 19% (12 crystals), but it gave a stable ferromagnet (hcp Co) a large imaginary mode in two programs."}, "notes": ["The force constants are from frozen waves at 12 distinct wavevectors, on a superlattice that is at least 16 Å across.", "The electrons are smeared by 0.15 eV, which weakens any anomaly that comes from the Fermi surface.", "The sums over the modes are given whether or not the crystal survives to each temperature, and leave out anharmonicity, thermal expansion, the electrons' part and the spins' part.", "The k-points can move a metal's low modes far: in our tests a denser mesh raised one by half in one metal, and made a large imaginary one real in another.", "The spectrum is that of this magnetic state, and weak moments that the real metal lacks could hide an instability.", "An instability that the Fermi surface causes between the calculated wavevectors could be missed, as could a weak one to a uniform strain.", "The Debye temperature is that of a Debye spectrum with the same mean frequency, and can lie far from the usual one, which rests on the sound waves.", "The dispersion's lines are in the reciprocal axes of the conventional cell, and run from Γ up to the wave that doubles the primitive cell. A point with * is interpolated, which is least sure for the lowest branches, and can make a real mode imaginary.", "The values leave out spin–orbit coupling.", "The remaining notes are on the crystal's structure and ground state.", "The magnetic orders were compared without spin–orbit coupling, which is strong on Ir, and can change which is lowest.", "r²SCAN can give a metal moments that are too large, or that the real one lacks, and can choose the wrong order."], "values": {"has_imaginary_modes": false, "highest_frequency_cm-1": 286, "optical_frequencies_at_gamma_cm-1": [128, 128, 155, 170, 192, 192, 205, 208, 215, 215, 226, 226, 256, 256, 274], "frequencies_at_zone_boundary_cm-1": {"A": [75, 75, 102, 103, 103, 146, 172, 172, 198, 215, 226, 226, 231, 231, 236, 236, 269, 269], "M": [86, 105, 123, 124, 143, 155, 164, 177, 195, 199, 214, 222, 226, 240, 246, 249, 252, 268], "L": [109, 122, 137, 153, 156, 169, 177, 181, 181, 194, 202, 202, 224, 231, 247, 252, 266, 284]}, "dispersion_cm-1": {"(ζ, 0, 0)": {"ζ = 0": [0, 0, 0, 128, 128, 155, 170, 192, 192, 205, 208, 215, 215, 226, 226, 256, 256, 274], "ζ = 1/8*": [26, 33, 62, 132, 137, 152, 167, 183, 185, 206, 211, 217, 219, 232, 232, 255, 258, 272], "ζ = 1/4": [51, 65, 111, 142, 145, 151, 161, 168, 179, 207, 216, 221, 229, 234, 238, 254, 262, 266], "ζ = 3/8*": [74, 92, 127, 132, 146, 157, 161, 170, 185, 203, 215, 225, 228, 239, 241, 251, 259, 266], "ζ = 1/2": [86, 105, 123, 124, 143, 155, 164, 177, 195, 199, 214, 222, 226, 240, 246, 249, 252, 268]}, "(ζ, ζ, 0)": {"ζ = 0": [0, 0, 0, 128, 128, 155, 170, 192, 192, 205, 208, 215, 215, 226, 226, 256, 256, 274], "ζ = 1/6*": [59, 67, 125, 141, 143, 155, 157, 166, 178, 206, 218, 223, 232, 234, 237, 254, 263, 264], "ζ = 1/4": [84, 88, 121, 133, 138, 145, 164, 173, 191, 197, 225, 227, 228, 236, 241, 251, 255, 264], "ζ = 1/3*": [94, 102, 102, 131, 134, 134, 169, 169, 191, 217, 219, 219, 228, 244, 244, 248, 248, 263], "ζ = 1/2": [86, 105, 123, 124, 143, 155, 164, 177, 195, 199, 214, 222, 226, 240, 246, 249, 252, 268]}, "(0, 0, ζ)": {"ζ = 0": [0, 0, 0, 128, 128, 155, 170, 192, 192, 205, 208, 215, 215, 226, 226, 256, 256, 274], "ζ = 1/8*": [23, 23, 57, 125, 125, 150, 161, 187, 187, 212, 212, 216, 216, 230, 230, 258, 258, 272], "ζ = 1/4": [45, 45, 102, 118, 118, 148, 150, 179, 179, 216, 219, 219, 223, 233, 233, 263, 263, 264], "ζ = 3/8*": [65, 65, 107, 109, 109, 146, 174, 174, 175, 216, 223, 223, 232, 233, 233, 250, 267, 267], "ζ = 1/2": [75, 75, 102, 103, 103, 146, 172, 172, 198, 215, 226, 226, 231, 231, 236, 236, 269, 269]}}, "density_of_states": {"bin_width_cm-1": 20, "percent_of_modes": [0, 0, 1, 2, 4, 6, 7, 13, 10, 10, 13, 13, 11, 9, 1]}, "mean_frequency_cm-1": 188, "mean_frequency_by_element_cm-1": {"Ni": 198, "Ir": 137}, "debye_temperature_of_the_mean_frequency_K": 361, "widest_gap_cm-1": 0, "zero_point_energy_meV_per_atom": 35.0, "vibrational_free_energy_meV_per_atom": {"50 K": 35, "100 K": 32, "200 K": 17, "298 K": -9, "600 K": -131, "1000 K": -351}, "vibrational_entropy_J_per_K_mol_atoms": {"50 K": 1.8, "100 K": 8.2, "200 K": 20.7, "298 K": 29.7, "600 K": 46.4, "1000 K": 59.0}, "isochoric_heat_capacity_J_per_K_mol_atoms": {"50 K": 4.8, "100 K": 14.1, "200 K": 21.3, "298 K": 23.2, "600 K": 24.5, "1000 K": 24.8}, "isochoric_specific_heat_at_298_K_J_per_g_K": 0.286, "mean_on_site_force_constant_N_per_m": {"Ni": 145, "Ir": 245}, "rms_displacement_along_one_axis_at_298_K_Å": {"Ni": 0.069, "Ir": 0.058}, "rms_displacement_along_one_axis_at_0_K_Å": {"Ni": 0.04, "Ir": 0.027}, "rms_displacement_by_axis_at_298_K_Å": {"Ni": {"c": 0.069, "perpendicular to c": 0.069}, "Ir": {"c": 0.062, "perpendicular to c": 0.056}}}, "structure": {"cell": {"a": 4.356, "c": 4.116}, "sites": [["Ni", "2c", "1/3", "2/3", 0], ["Ni", "3g", 0.3398, 0, 0.5], ["Ir", "1a", 0, 0, 0]], "relaxed_in": "r²SCAN", "starting_structure": "a calculated one from the Alexandria database"}, "ground_state": {"method": "r²SCAN", "program": "dft", "energy_above_hull_meV_per_atom": 27, "magnetic_order": "ferromagnetic"}, "notes_on_the_results": {"notes": ["The zone's boundary is listed only where a wave doubles the cell. The softest mode there has 66% of its kinetic energy on Ir and 34% on Ni, and moves the atoms mostly perpendicular to c. Ir moves furthest.", "The spectrum has no gap wider than 6 cm⁻¹.", "The forces are those of its calculated ferromagnetic order at 0 K.", "The remaining notes are on the crystal's structure and ground state.", "Another structure of this formula, one from Alexandria in space group C2/m, lies 13 meV per atom below the crystal."]}, "run_times": {"this_property": ["r²SCAN single point (6 atoms, 12×12×12 k-mesh, spin-polarised): 93 s on 4 vCPUs (Intel Xeon).", "r²SCAN single point, 69 runs (spin-polarised): from 58 s (6 atoms, 12×12×12 k-mesh) to 28 min (24 atoms, 432 k-points) on 16 vCPUs, summing to 10 h.", "phonopy, phonon spectrum and thermal properties from given force constants (6 atoms): 2 s on 4 vCPUs (AMD EPYC).", "phonopy, phonon density of states from given force constants (6 atoms): 2 s on 4 vCPUs (AMD EPYC).", "phonopy, phonon dispersion from given force constants (6 atoms): 2 s on 4 vCPUs (AMD EPYC).", "Together these used 164 vCPU-hours."]}}